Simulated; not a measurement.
{"formula": "C9H9CuNO2S", "space_group": "P-1", "property": "electric field gradients and quadrupole couplings", "method": {"name": "r²SCAN+rVV10", "program": "dft", "known_error": "In our tests on 74 crystals, none a known magnet or with a U, 83 quadrupole couplings lay typically 10% from the measured ones, but small ones can be far off, and in four salts with nearly degenerate d orbitals Fe's Mössbauer splittings were mostly 1.6 to 3 times too large."}, "notes": ["The gradients are for atoms at rest. Vzz is the tensor's principal value of largest size. A coupling is the size of eQVzz/h, for the isotope's tabulated quadrupole moment Q (Stone, IAEA, INDC(NDS)-0833, 2021). A site's number counts its element's sites in the structure's order.", "The gradients are those of the magnetic state, whose order, uneven filling of the orbitals or slight distortion can give a site a gradient or an asymmetry that the structure's symmetry forbids. Where it makes a site's atoms differ, the largest is given. An NQR line leaves out the hyperfine field of that order, which would split it.", "Our tests had no ²H, and no ¹⁴N in a molecule. Where water or a CH₃, NH₃ or NH₄ group turns, a measured coupling is an average, and can be far smaller.", "The remaining notes are on the crystal's structure and ground state.", "Without a U, the gap in r²SCAN+rVV10 of a compound with moments on an open d shell can be several times too narrow.", "r²SCAN+rVV10 can choose the wrong magnetic order, or give one to a crystal that really has none."], "caution": "Some of these results are doubtful; see the notes after them.", "values": {"sites": {"N": {"Vzz_1e21_V_per_m2": 9.56, "asymmetry": 0.46, "isotope": "14N", "quadrupole_coupling_size_MHz": 4.72, "highest_NQR_line_MHz": 4.09}, "H1": {"Vzz_1e21_V_per_m2": 2.63, "asymmetry": 0.09, "isotope": "2H", "quadrupole_coupling_size_MHz": 0.182, "highest_NQR_line_MHz": 0.14}, "H2": {"Vzz_1e21_V_per_m2": 2.7, "asymmetry": 0.08, "isotope": "2H", "quadrupole_coupling_size_MHz": 0.186, "highest_NQR_line_MHz": 0.144}, "H3": {"Vzz_1e21_V_per_m2": 2.68, "asymmetry": 0.08, "isotope": "2H", "quadrupole_coupling_size_MHz": 0.185, "highest_NQR_line_MHz": 0.143}, "H4": {"Vzz_1e21_V_per_m2": 2.83, "asymmetry": 0.07, "isotope": "2H", "quadrupole_coupling_size_MHz": 0.196, "highest_NQR_line_MHz": 0.15}, "H5": {"Vzz_1e21_V_per_m2": 2.89, "asymmetry": 0.07, "isotope": "2H", "quadrupole_coupling_size_MHz": 0.2, "highest_NQR_line_MHz": 0.154}, "H6": {"Vzz_1e21_V_per_m2": 2.81, "asymmetry": 0.07, "isotope": "2H", "quadrupole_coupling_size_MHz": 0.194, "highest_NQR_line_MHz": 0.149}, "H7": {"Vzz_1e21_V_per_m2": 2.91, "asymmetry": 0.05, "isotope": "2H", "quadrupole_coupling_size_MHz": 0.201, "highest_NQR_line_MHz": 0.154}, "H8": {"Vzz_1e21_V_per_m2": 2.53, "asymmetry": 0.07, "isotope": "2H", "quadrupole_coupling_size_MHz": 0.175, "highest_NQR_line_MHz": 0.134}, "H9": {"Vzz_1e21_V_per_m2": 2.59, "asymmetry": 0.06, "isotope": "2H", "quadrupole_coupling_size_MHz": 0.179, "highest_NQR_line_MHz": 0.137}, "Cu": {"Vzz_1e21_V_per_m2": -5.19, "asymmetry": 0.45, "Vzz_axis": "at 86° to its shortest bond (to N)", "isotope": "63Cu", "quadrupole_coupling_size_MHz": 27.6, "highest_NQR_line_MHz": 14.3}, "C1": {"Vzz_1e21_V_per_m2": 3.16, "asymmetry": 0.54}, "C2": {"Vzz_1e21_V_per_m2": 2.42, "asymmetry": 0.9}, "C3": {"Vzz_1e21_V_per_m2": 4.47, "asymmetry": 0.15}, "C4": {"Vzz_1e21_V_per_m2": 1.51, "asymmetry": 0.68}, "C5": {"Vzz_1e21_V_per_m2": 2.56, "asymmetry": 0.27}, "C6": {"Vzz_1e21_V_per_m2": 3.07, "asymmetry": 0.33}, "C7": {"Vzz_1e21_V_per_m2": 2.83, "asymmetry": 0.22}, "C8": {"Vzz_1e21_V_per_m2": 3.25, "asymmetry": 0.15}, "C9": {"Vzz_1e21_V_per_m2": 2.51, "asymmetry": 0.15}, "O1": {"Vzz_1e21_V_per_m2": -21.9, "asymmetry": 0.99, "isotope": "17O", "quadrupole_coupling_size_MHz": 13.6, "highest_NQR_line_MHz": 3.59}, "O2": {"Vzz_1e21_V_per_m2": -15.4, "asymmetry": 0.76, "isotope": "17O", "quadrupole_coupling_size_MHz": 9.51, "highest_NQR_line_MHz": 2.62}, "S": {"Vzz_1e21_V_per_m2": 16.5, "asymmetry": 0.25, "isotope": "33S", "quadrupole_coupling_size_MHz": 27.7, "highest_NQR_line_MHz": 14.0}}}, "structure": {"cell": {"a": 5.661, "b": 8.197, "c": 10.505, "alpha": 85.17, "beta": 75.03, "gamma": 70.07}, "sites": [["N", "2i", 0.0661, 0.0164, 0.2639], ["H", "2i", 0.0066, 0.317, 0.1956], ["H", "2i", 0.1094, 0.3811, 0.3243], ["H", "2i", 0.1387, 0.0147, 0.5529], ["H", "2i", 0.2762, 0.4066, 0.914], ["H", "2i", 0.3388, 0.6622, 0.497], ["H", "2i", 0.3983, 0.1598, 0.4798], ["H", "2i", 0.3974, 0.5449, 0.2749], ["H", "2i", 0.4294, 0.3589, 0.1118], ["H", "2i", 0.4368, 0.7936, 0.7735], ["Cu", "2i", 0.261, 0.9566, 0.0848], ["C", "2i", 0.0811, 0.057, 0.655], ["C", "2i", 0.1483, 0.2531, 0.808], ["C", "2i", 0.1512, 0.2781, 0.2537], ["C", "2i", 0.1914, 0.179, 0.6832], ["C", "2i", 0.3035, 0.3514, 0.8188], ["C", "2i", 0.3732, 0.2154, 0.5745], ["C", "2i", 0.4213, 0.2387, 0.1656], ["C", "2i", 0.4848, 0.381, 0.7115], ["C", "2i", 0.4805, 0.6856, 0.4127], ["O", "2i", 0.1222, 0.1325, 0.3339], ["O", "2i", 0.4747, 0.1034, 0.0793], ["S", "2i", 0.0836, 0.7645, 0.0527]], "relaxed_in": "r²SCAN+rVV10", "starting_structure": "a measured one from the Crystallography Open Database"}, "ground_state": {"method": "r²SCAN+rVV10", "program": "dft", "energy_above_hull_meV_per_atom": 309, "magnetic_order": "antiferromagnetic"}, "notes_on_the_results": {"notes": ["By Löwdin's projections, Cu's d orbitals hold 9.40 electrons, and dxy + dx²−y² − (dxz + dyz)/2 − dz² is −0.46, with z along the axis of Vzz. These counts move charge from anions to cations, so they compare only between sites with like neighbours, and to about 0.03 electron. A positive imbalance makes Vzz more positive, but uneven p orbitals, which aren't counted, often outweigh it.", "Where the asymmetry is near 1, Vzz's sign and axis say little."]}, "run_times": {"this_property": ["r²SCAN+rVV10 single point with electric field gradients (92 atoms, 48 k-points, spin-polarised): 4.0 min on 16 vCPUs (AMD EPYC).", "r²SCAN+rVV10 single point (92 atoms, 48 k-points, spin-polarised): 4.0 min on 16 vCPUs (AMD EPYC).", "Together these used 2.1 vCPU-hours."]}}